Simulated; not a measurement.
{"formula": "C11H8BrNO3", "space_group": "P-1", "property": "effective masses", "method": {"name": "r²SCAN+rVV10 without spin–orbit coupling or phonons, as the bare bands' conductivity masses, averaged over each edge's carriers at 300 K", "program": "The DFT code and BoltzTraP2 26.3.1"}, "notes": ["A carrier's mass is the harmonic mean over directions.", "The distance to the next band is the least at one k-point, among the states within 0.1 eV of the edge.", "A density-of-states mass gives the effective density of states at 300 K, and can lie under the conductivity mass where a band isn't parabolic.", "Values are capped at 50 mₑ. A heavier mass is only rough, and the interpolation's noise can make it far too light.", "Coordinates of k are in the reciprocal axes of the conventional cell."], "caution": "Some of these results are doubtful; see the notes after them.", "values": {"electron_mass_mₑ": 8.1, "electron_masses_by_direction_mₑ": {"at 15° from b": 3.7, "at 28° from a": 17, "at 23° from [101]": 24}, "electron_density_of_states_mass_mₑ": 8.5, "effective_density_of_conduction_states_at_300_K_per_cm3": 6.2e+20, "conduction_bottom_at": "zone-boundary point k = (0.5, 0.5, −0.5)", "distance_to_the_next_conduction_band_eV": 0.11, "hole_mass_mₑ": "over 50", "hole_masses_by_direction_mₑ": {"at 20° from c": 27, "at 6° from the normal to the ac plane": "over 50", "at 19° from the normal to the bc plane": "over 50"}, "hole_density_of_states_mass_mₑ": 18, "effective_density_of_valence_states_at_300_K_per_cm3": 1.9e+21, "valence_top_at": "zone-boundary point k = (0, 0.5, −0.5)", "distance_to_the_next_valence_band_eV": 0.11}, "structure": {"cell": {"a": 4.003, "b": 11.311, "c": 11.329, "alpha": 93.24, "beta": 95.74, "gamma": 90.49}, "sites": [["C", "2i", 0.025, 0.0828, 0.2111], ["C", "2i", 0.027, 0.5917, 0.751], ["C", "2i", 0.046, 0.2016, 0.1899], ["C", "2i", 0.0743, 0.7067, 0.7315], ["C", "2i", 0.1426, 0.9682, 0.6916], ["C", "2i", 0.1446, 0.4452, 0.1483], ["C", "2i", 0.1874, 0.9981, 0.1405], ["C", "2i", 0.2081, 0.2363, 0.0882], ["C", "2i", 0.229, 0.1525, 0.6044], ["C", "2i", 0.2543, 0.351, 0.0676], ["C", "2i", 0.3662, 0.2614, 0.6768], ["H", "2i", -0.0385, 0.8245, 0.4659], ["H", "2i", 0.111, 0.5223, 0.6915], ["H", "2i", 0.1736, 0.3096, 0.7203], ["H", "2i", 0.1999, 0.7322, 0.6566], ["H", "2i", 0.2978, 0.1676, 0.0291], ["H", "2i", 0.3812, 0.3775, -0.0073], ["H", "2i", 0.4244, 0.101, 0.5663], ["H", "2i", 0.4226, 0.7566, 0.2591], ["O", "2i", 0.062, 0.0823, 0.6844], ["O", "2i", 0.198, 0.5507, 0.1341], ["O", "2i", 0.329, 0.9162, 0.6291], ["N", "2i", 0.3298, 0.9267, 0.0889], ["Br", "2i", 0.4693, 0.6316, 0.435]], "relaxed_in": "r²SCAN+rVV10", "starting_structure": "a measured one from the Crystallography Open Database"}, "ground_state": {"method": "r²SCAN+rVV10", "program": "dft", "energy_above_hull_meV_per_atom": 356, "magnetic_order": "none"}, "notes_on_the_results": {"notes": ["Holes, whose edge lies at the zone-boundary point k = (0, 0.5, −0.5): 27.3 mₑ at 20° from c, 68 at 6° from the normal to the ac plane and 650 at 19° from the normal to the bc plane, with a harmonic mean of 57. Their density-of-states mass, with all bands and valleys, is 17.9 mₑ. At the edge's own wavevector, the next band lies 0.18 eV lower. Among the states within 0.1 eV of the edge, that vertical distance falls to about 0.11 eV.", "HSE06 puts the valence top at zone-boundary point k = (0.5, −0.5, 0), so the holes' masses may differ from these.", "The remaining notes are on the crystal's structure and ground state.", "In our tests on crystals of molecules, so narrow a gap in r²SCAN+rVV10 was typically 25 to 40% narrower than HSE06's, which may itself be too narrow."], "on_the_method": {"known_error": "We have no test on crystals of molecules or on bands as narrow as its electrons' and holes', whose masses depend strongly on the functional, and whose real carriers often hop as small polarons."}}, "run_times": {"this_property": ["r²SCAN+rVV10 single point with band energies, 6 runs (48 atoms, 20 k-points): from 4 s (bands at 1 k-point) to 52 s (bands at 320 k-points) on 16 vCPUs, summing to 2.5 min.", "BoltzTraP2, band interpolation and Boltzmann transport (48 atoms, 5 bands, 357 irreducible k-points): 5 s on 4 vCPUs (AMD EPYC).", "Together these used 41 vCPU-minutes."]}}